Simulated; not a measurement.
{"formula": "NaCl", "space_group": "Fm-3m", "property": "Seebeck coefficient against doping and temperature", "of": {"carriers": "electrons"}, "method": {"name": "Boltzmann equation at a constant relaxation time, on r²SCAN's bands with spin–orbit coupling", "program": "The DFT code and BoltzTraP2 26.3.1", "known_error": "In our only tests with gaps over 1 eV in r²SCAN, on three oxides and TiCoSb, whose gaps reach 2.2 eV, it fell short of all 14 measured coefficients, typically by a third."}, "notes": ["BoltzTraP2 interpolated the bands from 67 k-points that symmetry leaves distinct, and misses further points near the edges by about 1 meV.", "Each mass is that of one parabolic band with as many electrons and the same conductivity or Seebeck coefficient.", "While one sign of carrier conducts, the coefficient depends on how the relaxation time changes with energy, and not on its length. The second set of values has scattering in proportion to the density of states, which in doped crystals missed measurements by more, nearly always falling short, and sometimes had the wrong sign.", "The highest power factor is sought among the dopings of 10¹⁷ to 10²¹ per cm³ that give the coefficient the carriers' own sign, and leave the Fermi level within 0.5 eV of the gap.", "Doping only moves the Fermi level in the static crystal's bands, which is crude at 10²¹ per cm³. Phonon drag and polarons are left out, and whether the crystal can be so doped or so heated isn't calculated.", "The remaining notes are on the crystal's structure and ground state.", "The gap of a halide in r²SCAN is typically 25 to 35% too narrow, by our tests."], "caution": "Some of these results are doubtful; see the notes after them.", "values": {"net_doping_per_cm3": [1e+18, 1e+19, 1e+20, 1e+21], "seebeck_coefficient_microvolt_per_K": {"300 K": [-378, -190, -57, null], "600 K": [-468, -273, -106, null], "900 K": [-521, -325, -145, null]}, "seebeck_coefficient_with_scattering_by_density_of_states_microvolt_per_K": {"300 K": [-329, -148, -36, null], "600 K": [-419, -227, -72, null], "900 K": [-472, -276, -104, null]}, "conductivity_over_relaxation_time_1e18_per_ohm_m_s": {"300 K": [0.068, 0.68, 6.5, null], "600 K": [0.067, 0.66, 6.4, null], "900 K": [0.065, 0.65, 6.3, null]}, "fermi_level_above_the_conduction_band_bottom_eV": {"300 K": [-0.05, 0.02, 0.19, null], "600 K": [-0.15, -0.02, 0.17, null], "900 K": [-0.28, -0.09, 0.15, null]}, "conductivity_mass_in_electron_masses": {"300 K": [0.41, 0.42, 0.44, null], "600 K": [0.42, 0.43, 0.44, null], "900 K": [0.43, 0.44, 0.45, null]}, "seebeck_mass_in_electron_masses": {"300 K": [0.41, 0.41, 0.41, null], "600 K": [0.41, 0.41, 0.42, null], "900 K": [0.41, 0.41, 0.42, null]}, "highest_power_factor_over_relaxation_time_1e10_W_per_m_K2_s": {"300 K": 2.7, "600 K": 7.4, "900 K": 13}, "doping_at_that_power_factor_per_cm3": {"300 K": 2e+19, "600 K": 7e+19, "900 K": 1e+20}, "seebeck_coefficient_at_that_power_factor_microvolt_per_K": {"300 K": -130, "600 K": -132, "900 K": -135}, "gap_of_these_bands_eV": 5.93}, "structure": {"cell": {"a": 5.608}, "sites": [["Na", "4a", 0, 0, 0], ["Cl", "4b", 0.5, 0.5, 0.5]], "relaxed_in": "r²SCAN", "starting_structure": "a measured one from the Crystallography Open Database"}, "ground_state": {"method": "r²SCAN", "program": "dft", "energy_above_hull_meV_per_atom": 0, "magnetic_order": "none"}, "notes_on_the_results": {"notes": ["The bands have a gap of 5.93 eV, against a gap of 5.97 eV without spin–orbit coupling.", "Within 0.3 eV of their bottom, the conduction bands have minima at Γ (one valley).", "A null Seebeck coefficient at one doping is where the Fermi level would lie over 0.5 eV beyond the gap, which wasn't calculated."]}, "run_times": {"this_property": ["r²SCAN+SOC single point with band energies, 3 runs (2 atoms, 6×6×6 k-mesh): from 5 s (bands at 34 k-points) to 6 s (bands at 45 k-points) on 4 vCPUs (AMD EPYC), summing to 16 s.", "BoltzTraP2, band interpolation and Boltzmann transport (2 atoms, 4 bands, 67 irreducible k-points): 8 s on 4 vCPUs (AMD EPYC).", "BoltzTraP2, band interpolation and search for valleys (2 atoms, 4 bands, 67 irreducible k-points): 4 s on 4 vCPUs (AMD EPYC).", "Together these used 1.9 vCPU-minutes."]}}